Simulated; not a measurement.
{"formula": "Sr4Zn2In", "space_group": "R-3m", "property": "plasma frequency and Fermi velocity", "method": {"name": "r²SCAN", "program": "The DFT code and BoltzTraP2 26.3.1", "known_error": "In our tests on 28 metals, its plasma frequencies missed the measured ones by 13% in the median and were mostly too high, most of all in the magnets Fe and FeSn, at 1.7 and 2.6 times the measured."}, "notes": ["BoltzTraP2 interpolated the bands from 663 irreducible k-points. The sums over the Fermi surface are at 300 K, without spin–orbit coupling. The plasma frequency is Drude's, unscreened. All electrons are taken to have one mean free path λ, which isn't calculated. Correlations that make electrons heavier are left out."], "values": {"plasma_frequency_eV": 2.89, "rms_fermi_velocity_1e5_m_per_s": 3.69, "resistivity_times_mean_free_path_1e-16_ohm_m2": 24.8, "lowest_plasma_frequency_eV": 2.72, "highest_plasma_frequency_eV": 2.97, "resistivity_times_mean_free_path_along_best_axis_1e-16_ohm_m2": 23.3, "resistivity_times_mean_free_path_along_worst_axis_1e-16_ohm_m2": 28.4}, "structure": {"cell": {"a": 5.571, "c": 27.289}, "sites": [["Sr", "6c", 0, 0, 0.1256], ["Sr", "6c", 0, 0, 0.3773], ["Zn", "6c", 0, 0, 0.2523], ["In", "3a", 0, 0, 0]], "relaxed_in": "r²SCAN", "starting_structure": "a calculated one from the Alexandria database"}, "ground_state": {"method": "r²SCAN", "program": "dft", "energy_above_hull_meV_per_atom": 79, "magnetic_order": "none"}, "notes_on_the_results": {"notes": ["The plasma frequency is 2.97 eV in the ab plane and 2.72 along c, with a root mean square of 2.89. On their own k-mesh, these sums have 0.82 states per eV and atom at the Fermi level.", "The resistivity times λ is 23.3 × 10⁻¹⁶ Ω m² in the ab plane and 28.4 along c, with a harmonic mean of 24.8."]}, "run_times": {"this_property": ["r²SCAN single point with band energies, 2 runs (7 atoms, 196 k-points): 9 s (bands at 42 k-points) and 14 s (bands at 98 k-points) on 4 vCPUs (AMD EPYC).", "r²SCAN single point with band energies, 5 runs (7 atoms, 196 k-points): from 9 s (bands at 266 k-points) to 23 s (bands at 663 k-points) on 16 vCPUs, summing to 68 s.", "BoltzTraP2, band interpolation and Boltzmann transport, 4 runs (7 atoms): from 2 s (4 bands, 42 irreducible k-points) to 4 s (5 bands, 663 irreducible k-points) on 4 vCPUs (AMD EPYC), summing to 13 s.", "Together these used 21 vCPU-minutes."]}}